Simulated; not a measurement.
{"formula": "MgAg6Zn", "space_group": "P4/mmm", "property": "electric field gradients and quadrupole couplings", "method": {"name": "r²SCAN", "program": "dft", "known_error": "In our tests on 74 crystals, 83 quadrupole couplings of various elements lay typically 10% from the measured ones, and within 25% four times in five, though small ones can be far off."}, "notes": ["The gradients are for atoms at rest. Vzz is the tensor's principal value of largest size. A coupling is the size of eQVzz/h, for the isotope's tabulated quadrupole moment Q (Stone, IAEA, INDC(NDS)-0833, 2021). A site's number counts its element's sites in the structure's order."], "caution": "Some of these results are doubtful; see the notes after them.", "structure": {"cell": {"a": 5.778, "c": 4.064}, "sites": [["Mg", "1a", 0, 0, 0], ["Ag", "2f", 0, 0.5, 0], ["Ag", "4k", 0.2535, 0.2535, 0.5], ["Zn", "1c", 0.5, 0.5, 0]], "relaxed_in": "r²SCAN", "starting_structure": "a calculated one from the Alexandria database"}, "values": {"sites": {"Mg": {"Vzz_1e21_V_per_m2": -0.07, "asymmetry": 0.0, "isotope": "25Mg", "quadrupole_coupling_size_MHz": 0.315, "highest_NQR_line_MHz": 0.094}, "Ag1": {"Vzz_1e21_V_per_m2": -3.24, "asymmetry": 0.84}, "Ag2": {"Vzz_1e21_V_per_m2": -3.2, "asymmetry": 0.04}, "Zn": {"Vzz_1e21_V_per_m2": 0.13, "asymmetry": 0.0, "Vzz_axis": "along c", "isotope": "67Zn", "quadrupole_coupling_size_MHz": 0.371, "highest_NQR_line_MHz": 0.111}}}, "ground_state": {"method": "r²SCAN", "program": "dft", "energy_above_hull_meV_per_atom": 12, "magnetic_order": "none"}, "notes_on_the_results": {"notes": ["At Zn, a coarser mesh of k-points changes the gradient by 20%.", "At Mg, Ag1 and Ag2, a coarser mesh of k-points may change the gradient by up to a quarter, or by 0.04 × 10²¹ V/m² where it is small.", "Where the asymmetry is near 1, Vzz's sign and axis say little."]}, "run_times": {"this_property": ["r²SCAN single point with electric field gradients (8 atoms, 2,744 k-points): 13 s on 16 vCPUs (AMD EPYC).", "r²SCAN single point with electric field gradients (8 atoms, 1,408 k-points): 17 s on 4 vCPUs (AMD EPYC).", "Together these used 4.6 vCPU-minutes."]}}